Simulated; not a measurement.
{"formula": "HfO2", "space_group": "P2_1/c", "property": "point defect", "of": {"defect": "Se on O's site", "site": ["O", "4e", 0.4302, 0.1667, 0.6556]}, "method": {"name": "DD-RSH-CAM supercell at one k-point, with the atoms relaxed from where r²SCAN left them after a search in PBEsol, and corrected for its size, with r²SCAN's changes of energy in a larger supercell of 144 atoms", "program": "VASP 6.6.1, with our DFT code for the band gap and the permittivities, and pydefect 0.10.1 for the correction", "known_error": "This sort of defect wasn't checked systematically, but donors' levels deeper than 0.1 eV were 0.4 eV from measured ones on average, and anion vacancies' 0.2 eV; those tests had no larger supercell and no relaxation in the hybrid. This method failed a later check on impurities of many sorts, though it would have passed without the cases in Ge. It missed 6 of 24 measured levels, and we allowed at most a fifth. With each missed one put at a band edge, it was off by 19% of the gap on average, and a guess of mid-gap by 28%. That leaves out 82 more, which it hadn't settled or hadn't been run for. Of the 17 in hosts other than Ge it missed 3, and was off by 14%, against that guess's 25%."}, "notes": ["No charge more positive than +4 was calculated, though it may reach one, so a level may be missing. An electron that might trap itself beside it wasn't sought. Only the nearest neighbours are listed, so longer bonds may be left out. An element's sites are numbered in the order in which the structure lists them.", "The remaining notes are on the crystal's structure and ground state.", "The gap in r²SCAN is typically 20 to 30% too narrow, by our tests."], "values": {"host_band_gap_eV": 6.87, "stable_charges": [4, 2, 0, -2], "further_charges_may_be_stable": true, "transition_levels": [{"charges": "+4/+2", "above_valence_band_eV": 2.33, "below_conduction_band_eV": 4.54}, {"charges": "+2/0", "above_valence_band_eV": 2.97, "below_conduction_band_eV": 3.9}, {"charges": "0/-2", "above_valence_band_eV": 6.27, "below_conduction_band_eV": 0.6}]}, "structure": {"cell": {"a": 5.115, "b": 5.181, "c": 5.296, "beta": 99.48}, "sites": [["Hf", "4e", 0.2238, 0.0419, 0.2918], ["O", "4e", 0.0519, 0.7424, 0.5216], ["O", "4e", 0.4302, 0.1667, 0.6556]], "relaxed_in": "r²SCAN", "starting_structure": "a measured one from the Crystallography Open Database"}, "ground_state": {"method": "r²SCAN", "program": "our DFT code", "energy_above_hull_meV_per_atom": 0, "magnetic_order": "none"}, "notes_on_the_results": {"notes": ["Charges from +4 to −2 were calculated, in a supercell of 72 atoms whose images lie 9.5 Å apart. There, at one mean-value k-point, away from Γ, VASP relaxed 96 defect structures with PBEsol, and then, with r²SCAN, the best at each charge that the defect held. A relaxation stops, often at its first step in the second functional, once it is predicted to gain under 4 meV more in the first or 8 meV in the second, and that gain is counted. One that runs out of steps may have up to 50 meV left. The size correction (after Kumagai and Oba) uses a static permittivity of 15 to 20 by axis. Each of two sites of O had its own search through the charges. The numbers here are for the site O2, on which the defect costs least in r²SCAN, to within 0.1 eV, in mid-gap.", "VASP then relaxed the perfect cell and seven of the defect's structures in DD-RSH-CAM, on the same lattice. The perfect cell's atoms moved by up to 0.05 Å, which gained 0.12 eV, and the defect's structures were given the same moves beforehand. The valence-band top is the perfect cell's highest level, moved by r²SCAN's step from its k-point to the true top. The gap of 6.87 eV is DD-RSH-CAM's by our DFT code on r²SCAN's structure, plus the 0.10 eV by which relaxing widened it at the cell's k-point. These values leave out spin–orbit coupling, which hardly changes the ground state's gap. DD-RSH-CAM's share of exact exchange falls from 100% at short range to 22% at long range, which is the inverse of the crystal's electronic permittivity, and is half way between at 0.3 Å. Where a band edge is made of d levels whose shell isn't full, DD-RSH-CAM's gap can be far too wide: by 1 to 3 eV in the monoxides from MnO to NiO (Liu et al., 2020, J. Phys.: Condens. Matter 32, 015502). In our tests it is 0.7 eV too wide in TiO₂, whose shell is empty, and in LiCoO₂, whose cobalt has no moment, it is 6.5 eV where HSE06 gives 4.2.", "With r²SCAN, VASP also relaxed the states that are stable or nearly so in a larger supercell, of 144 atoms whose images lie 12.4 Å apart, and corrected them likewise. That changed their energies by +0.11 eV at +4, +0.04 eV at +3, +0.03 eV at +2, +0.03 eV at +1, −0.02 eV at 0, +0.07 eV at −1 and +0.07 eV at −2. DD-RSH-CAM wasn't run in that cell, and its energies at those charges are given the same changes.", "As the Fermi level rises through the gap, the defect's charge goes from +4 to +2, then 0, then −2. (+4/+2) lies 2.33 eV above the valence-band top and 4.54 eV below the conduction-band bottom. It takes more than one electron at once (negative U), and there the charge +3 lies 0.38 eV higher. (+2/0) lies 2.97 eV above the valence-band top and 3.90 eV below the conduction-band bottom. It takes more than one electron at once (negative U), and there the charge +1 lies 0.34 eV higher. (0/−2) lies 6.27 eV above the valence-band top and 0.60 eV below the conduction-band bottom. It takes more than one electron at once, but there the charge −1 lies 0.08 eV higher, so near that a negative U isn't shown.", "Counting from the valence-band top, the study from r²SCAN's energies, in HSE06's gap of 5.7 eV, has (+4/+2) at 1.46 eV; (+2/0) at 2.17 eV; (0/−2) at 5.50 eV. That puts (+4/+2) 4.23 eV, (+2/0) 3.51 eV and (0/−2) 0.18 eV below HSE06's conduction-band bottom.", "At a charge of 0, it has 4 Hf at 2.44 to 2.95 Å and 7 O at 2.67 to 2.97 Å, where O had 3 Hf at 2.04 to 2.12 Å and 5 O at 2.52 to 2.97 Å, and lies 0.8 Å off the site. At a charge of −2, it has 4 Hf at 2.43 to 2.70 Å and 5 O at 2.60 to 2.93 Å, where O had 3 Hf at 2.04 to 2.12 Å and 3 O at 2.77 to 2.94 Å, and lies 1.1 Å off the site. At a charge of +2, it has 2 O at 1.94 to 2.19 Å, where O had 3 Hf at 2.04 to 2.12 Å (of which 3 Hf are now 2.50 to 2.94 Å away), and lies 1.4 Å off the site. At a charge of +4, it has 3 O at 1.76 to 2.00 Å, where O had 3 Hf at 2.04 to 2.12 Å (of which 3 Hf are now 2.57 to 3.32 Å away), and lies 1.8 Å off the site.", "The defect's own relaxation in DD-RSH-CAM gained 0.15 eV at +4, 0.14 eV at +3, 0.15 eV at +2, 0.07 eV at +1, 0.05 eV at 0, 0.07 eV at −1 and 0.08 eV at −2.", "The following capture's numbers are only for information, and aren't settled, since one of its two states isn't counted as stable. At a charge of +2 the defect can capture an electron from the conduction-band bottom, which frees 3.56 eV. The atoms then rearrange, by 21.6 amu^½ Å in mass-weighted distance, and give 2.33 eV to phonons, so the emission peaks at 1.23 eV. Of that relaxation, 0.34 eV is the correction for the cell's size, mostly for the ions' polarisation beyond it. The motion and its forces are only those within the cell. An atom moves by 1.5 Å or more, so that distance is too long if a like site lies nearer. By the forces that set off that motion, the phonons' mean energy is 52 meV, and so the Huang–Rhys factor is 45. That makes the band 0.82 eV wide at half its height in the cold, and 0.94 eV at 300 K. The two states' parabolas cross 0.16 eV up, which is the classical barrier to capture without light. Any error in DD-RSH-CAM's gap passes into these energies. This capture is at the level (+2/+1), 3.31 eV above the valence-band top and 3.56 eV below the conduction-band bottom. That isn't among the levels above, since the state at a charge of +1 misses being stable by 0.34 eV where it comes nearest. In that state, with one unpaired electron and 73% of the atoms' spin on one Se and one O, it has 6 O at 2.38 to 2.90 Å and 3 Hf at 2.49 to 2.78 Å, where O had 3 Hf at 2.04 to 2.12 Å and 2 O at 2.52 to 2.97 Å (of which 1 Hf is now 2.95 Å away), and lies 1.1 Å off the site.", "The levels on the other site are only for information, and are from r²SCAN's energies in the first supercell, counted from HSE06's valence-band top. On O1 it costs 0.61 eV more in mid-gap, and has (+4/0) at 2.01 eV; (0/−1) at 5.23 eV; (−1/−2) at 5.48 eV, though not all of that is settled.", "The functionals r²SCAN, HSE06 and DD-RSH-CAM agree that this defect can turn positive (a donor level) or negative (an acceptor level), and that it is stable at a charge of +4, +2, 0 and −2. A level counts here however deep it is, and needn't dope the crystal. Further charges may be stable in each. Of the levels that can be compared, (+4/+2) differs most: r²SCAN, HSE06 and DD-RSH-CAM put it 26%, 27% and 34% of the way up their gaps, and differ by 8% of the gap. These results aren't independent: each hybrid starts from r²SCAN's structures and spins and tries no other charge, and r²SCAN takes HSE06's band edges."]}, "run_times": {"this_property": ["Our DFT code, r²SCAN DFPT permittivity and Born charges with their ground state (12 atoms, 72 k-points, further k-points of its own for the field's response): 16 s on 4 vCPUs (AMD EPYC 9R45).", "Our DFT code, RPA@r²SCAN dielectric matrix at one q-point with its ground state (12 atoms, 4 k-points, 1,243 empty bands, 150 eV screening cutoff): 13 s on 16 vCPUs (AMD EPYC).", "Our DFT code, DD-RSH-CAM single point (12 atoms, 40 k-points): 39 s on 16 vCPUs (AMD EPYC).", "Our DFT code, DD-RSH-CAM's screened stand-in single point with band energies (12 atoms, 40 k-points, bands at 5 k-points): 72 s on 16 vCPUs (AMD EPYC).", "Our DFT code, r²SCAN single point (12 atoms, 72 k-points): 15 s on 4 vCPUs (Intel Xeon).", "Our DFT code, HSE06 single point with band energies (12 atoms, 40 k-points, bands at 5 k-points): 63 s on 16 vCPUs (Intel Xeon).", "Our DFT code, r²SCAN single point with band energies (12 atoms, 126 k-points, bands at 4 k-points): 15 s on 4 vCPUs (Intel Xeon).", "Our DFT code, r²SCAN DFPT Γ-point phonons, permittivity and Born charges with their ground state (12 atoms, 72 k-points, further k-points of its own for the field's response): 29 s on 16 vCPUs (Intel Xeon).", "pydefect, finite-size charge corrections, 115 runs: 1 to 3 s each on 4 vCPUs (AMD EPYC), summing to 4.2 min.", "Its runs, timed or not, include those on the perfect crystal, and the semilocal search for the defect's structures."]}}